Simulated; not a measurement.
{"formula": "Ge5As2Te8", "space_group": "P-3m1", "property": "Bader charges", "method": {"name": "r²SCAN+rVV10, with Bader's analysis of the density", "program": "our DFT code", "known_error": "In our tests on over 100 crystals, our DFT code's and VASP's mean charges of an element differed by 0.01 e in the median, and by about 0.3 e at most, in perchlorates, where our DFT code's match a calculation with all the electrons."}, "notes": ["Sites are numbered by element in the order of the structure's list, and are given only where an element's atoms differ by 0.05 e or more.", "A Bader charge is not an oxidation state: in a salt it's usually smaller, and in an alloy it also counts how the atoms share the space.", "Our own script averages the atoms' charges, and gives any maximum of the density on a bond between two like atoms of a non-metal or metalloid to those atoms.", "Electrons between the atoms, as in an electride, count as an atom's unless the density has a maximum there.", "The values leave out spin–orbit coupling."], "caution": "The crystal's structure or ground state is in some doubt; see the notes after the results.", "structure": {"cell": {"a": 4.148, "c": 27.017}, "sites": [["Ge", "1a", 0, 0, 0], ["Ge", "2d", "1/3", "2/3", 0.1285], ["Ge", "2d", "1/3", "2/3", 0.7425], ["As", "2c", 0, 0, 0.3883], ["Te", "2c", 0, 0, 0.1921], ["Te", "2d", "1/3", "2/3", 0.32], ["Te", "2d", "1/3", "2/3", 0.5553], ["Te", "2d", "1/3", "2/3", 0.936]], "relaxed_in": "r²SCAN+rVV10", "starting_structure": "a calculated one from the Materials Project"}, "values": {"mean_charges_e": {"Ge": 0.42, "As": 0.19, "Te": -0.31}, "charges_of_unlike_sites_e": {"Te1": -0.41, "Te2": -0.31, "Te3": -0.09, "Te4": -0.42}, "mean_basin_volumes_Å3": {"Ge": 19.8, "As": 21.2, "Te": 32.7}}, "ground_state": {"method": "r²SCAN+rVV10", "program": "our DFT code", "energy_above_hull_meV_per_atom": 37, "magnetic_order": "none"}, "notes_on_the_results": {"notes": ["The remaining notes are on the crystal's structure and ground state.", "Learned potentials relaxed some other structures of this formula and put them higher, and DFT didn't calculate them, so one may still be lower.", "The ground state's bands, in r²SCAN+rVV10, touch or overlap only slightly, and that functional can close a real gap."]}, "run_times": {"this_property": ["Our DFT code, r²SCAN+rVV10 single point with Bader charges (15 atoms, 144 k-points): 12 s on 16 vCPUs (AMD EPYC)."]}}